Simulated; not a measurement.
{"formula": "K4SnO4", "space_group": "P-1", "property": "point defect", "of": {"defect": "interstitial H"}, "method": {"name": "r²SCAN supercell at one k-point, searched from several starting structures in PBEsol, corrected for its size, and set against HSE06's band edges", "program": "VASP 6.6.1, with our DFT code for the band edges and the permittivity, and pydefect 0.10.1 for the correction"}, "notes": ["Charges from +1 to −1 were calculated, in a supercell of 54 atoms whose images lie 10.7 Å apart. There, at one mean-value k-point, away from Γ, VASP relaxed eleven defect structures with PBEsol, and then, with r²SCAN, the best at each charge that the defect held. A relaxation stops, often at its first step in the second functional, once it is predicted to gain under 4 meV more in the first or 8 meV in the second, and that gain is counted. One that runs out of steps may have up to 50 meV left. The size correction (after Kumagai and Oba) uses a static permittivity of 6.7 to 8.1 by axis.", "Only its likeliest places were calculated, so a lower one may have been missed. Only the nearest neighbours are listed, so longer bonds may be left out. HSE06 often makes so wide a gap too narrow, by a few tenths of an eV or, in the widest, by over 2 eV, so levels may lie further from one edge or both than is given, and one just inside the true gap may be missed. The edges' error also passes into the formation energies of charged states, and of those with a shallow or localised carrier.", "The remaining notes are on the crystal's structure and ground state.", "The gap in r²SCAN is typically 20 to 30% too narrow, by our tests."], "caution": "Some of these results are doubtful; see the notes after them.", "structure": {"cell": {"a": 6.502, "b": 6.516, "c": 9.736, "alpha": 71.77, "beta": 79.76, "gamma": 67.15}, "sites": [["K", "2i", 0.2224, 0.4604, 0.1157], ["K", "2i", 0.2417, 0.2622, 0.5258], ["K", "2i", 0.2573, 0.9129, 0.3314], ["K", "2i", 0.2746, 0.0112, 0.9409], ["Sn", "2i", 0.2785, 0.6549, 0.7467], ["O", "2i", 0.0327, 0.7964, 0.8787], ["O", "2i", 0.1324, 0.66, 0.585], ["O", "2i", 0.4641, 0.3419, 0.8544], ["O", "2i", 0.4679, 0.8468, 0.6921]], "relaxed_in": "r²SCAN", "starting_structure": "a measured one from the Crystallography Open Database"}, "values": {"host_band_gap_eV": 4.01, "stable_charges": [1, 0], "further_charges_may_be_stable": true, "transition_levels": [{"charges": "+1/0", "above_valence_band_eV": null, "below_conduction_band_eV": null}], "formation_energy_with_fermi_level_at_valence_band_top_eV": {"+1": -1.93, "0": null, "-1": 4.84}, "formation_energy_with_fermi_level_in_mid_gap_eV": 0.08, "growth_for_these_energies": {"favours_the_defect": "most", "chemical_potentials_from_elements_at_0_K_eV": {"H": -0.71}, "in_equilibrium_with": ["H₂ gas at 1000 K and 1 bar"]}, "unpaired_electrons": {"+1": 0, "0": 1}}, "ground_state": {"method": "r²SCAN", "program": "our DFT code", "energy_above_hull_meV_per_atom": 0, "magnetic_order": "none"}, "notes_on_the_results": {"notes": ["Aligned by the mean electrostatic potential, HSE06's valence-band top lies 0.77 eV below r²SCAN's, and its conduction-band bottom 0.29 eV above r²SCAN's, whose gap is 2.96 eV with the supercell's settings. These values leave out spin–orbit coupling, which hardly changes the ground state's gap. Unless it is said below, a deep level stays put while those edges move, so its depth changes by that edge's shift.", "It isn't known whether the defect can turn negative.", "At a charge of +1, it has 1 O at 1.04 Å, and 3 O atoms have moved 0.6 to 0.7 Å towards it. At a charge of 0 the defect has the localised electron. 31% of its orbital is on one Sn, with 52% in all on four O nearby. The Sn's 4 bonds to O, of 1.94 to 2.06 Å, lengthen by between 0.05 and 0.33 Å. The Sn moves 0.27 Å relative to those neighbours.", "At a charge of −1 it or the atoms near it can rearrange, but the best such structure that was found misses being stable by 0.06 eV where it comes nearest: it has 1 Sn at 2.00 Å and 4 K at 2.53 to 2.78 Å.", "The following capture's numbers are only for information, and aren't settled, since the energy of one of its two charges isn't. At a charge of 0 the defect can capture a hole from the valence-band top, which frees 2.70 eV. The atoms then move, by 6.6 amu^½ Å in mass-weighted distance, and give 1.74 eV to phonons, so the emission peaks at 0.96 eV. Of that relaxation, 0.38 eV is the correction for the cell's size, mostly for the ions' polarisation beyond it. The motion and its forces are only those within the cell. By the forces that set off that motion, the phonons' mean energy is 42 meV, and so the Huang–Rhys factor is 42. That makes the band 0.63 eV wide at half its height in the cold, and 0.78 eV at 300 K. The two states' parabolas cross 0.13 eV up, which is the classical barrier to capture without light. Any error in HSE06's gap passes into these energies.", "At a charge of 0 the electron is loosely trapped. In our tests such ones came out up to 1.1 eV deeper than in HSE06, so that charge's energy and levels aren't settled.", "These numbers aren't settled, and are only for information. With the Fermi level at the valence-band top, the formation energy came out at 0.77 eV at a charge of 0. A localised carrier's energy is from an orbital of the distorted cell without it, and moves with its band edge from r²SCAN to HSE06. Counted from the valence-band top, the runs put the level (+1/0) at 2.70 eV.", "H₂ is taken as no richer than at 1000 K and 1 bar, and all else is at 0 K. Steam and hydrogen's other gaseous compounds are counted only as solids at 0 K, so in a crystal that hydrogen reduces easily the true formation energy is higher. With the Fermi level less than 1.93 eV above the valence-band top its energy is below zero, so it would form until it had pushed the Fermi level back."], "on_the_method": {"known_error": "This sort of defect wasn't checked systematically, but donors' levels deeper than 0.1 eV were 0.4 eV from measured ones on average, and anion vacancies' 0.6 eV; formation energies were 0.5 eV off for Schottky and Frenkel pairs, nearly all in halides, and a like calculation of neutral oxygen vacancies was 0.8 eV off."}}, "run_times": {"this_property": ["Our DFT code, r²SCAN single point (18 atoms, 32 k-points): 11 s on 4 vCPUs (AMD EPYC 9R14).", "Our DFT code, HSE06 single point with band energies (18 atoms, 32 k-points, bands at 1 k-point): 6.8 min on 16 vCPUs (AMD EPYC).", "Our DFT code, r²SCAN single point with band energies (18 atoms, 60 k-points, bands at 4 k-points): 9 s on 16 vCPUs (AMD EPYC).", "Our DFT code, r²SCAN DFPT Γ-point phonons, permittivity and Born charges with their ground state (18 atoms, 32 k-points, further k-points of its own for the field's response): 52 s on 16 vCPUs (AMD EPYC).", "pydefect, finite-size charge corrections, 17 runs: 2 to 3 s each on 4 vCPUs (Intel Xeon), summing to 35 s.", "Its runs, timed or not, include those on the perfect crystal, and any on an element, but not those behind its hull of competing phases."]}}